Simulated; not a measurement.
{"material": "Fd-3m LiGa(110) on Fd-3m HfMo₂(110)", "family": "joints between two conductors", "design": {"substrate": "HfMo2", "film": "LiGa", "fit": 1}, "method": "One abrupt interface between two stoichiometric slabs in vacuum, at 0 K, with the film strained to the substrate. Indices are on the axes of each space group's standard setting. Each crystal was relaxed beforehand in r²SCAN+rVV10 in VASP. The learned potential PET-MAD ranked its faces and endings, and with D3 chose the arrangement, and but for magnetic metals and some other magnets set the film's thinning and inner displacements and each slab's far face, which DFT holds as they are. r²SCAN+rVV10 in our DFT code (PAW, 480 eV, dipole correction) relaxed up to 6 Å on each side of the interface, and the same atoms of each slab alone, for up to three pairs of endings. The values are those of the pair with the highest work of separation less the cost of its two cuts, which is the potential's less what the bare slabs gain in DFT.", "check_against_measurements": {"summary": "The works were compared with published values for 30 pairs. The 6 pairs of solid elements, whose values rest on estimated surface energies, were 0.27 J/m² off (root mean square), but the 24 of a metal on a carbide, nitride or boride, mostly measured as liquid drops and then raised by 28% (the median by which the solid metals' calculated surface energies exceed their liquids' measured surface tensions), were 1.3 J/m² too high on average, and their differences hardly beat predicting none (1.15 against 1.26 J/m²). The work functions of 41 faces, nearly all of elements, were 0.31 eV off, and 0.11 eV too low on average. Works between other compounds, and the distance, are unchecked. About a fifth of the library was added after this comparison: most of its magnets, ordered alloys and semimetals, every crystal of over 24 atoms, and those with Pr, Nd or a noble gas.", "properties": {"work of separation": {"bar": "missed, with an error in a change of 1.18 J/m², against a bar of 0.45 and 1.44 for predicting no change", "least_change_taken_as_resolved": "1.45 J/m²"}, "contact potential": {"bar": "missed, with an error in a change of 0.41 eV, against a bar of 0.30 and 0.82 for predicting no change", "least_change_taken_as_resolved": "0.45 eV"}}}, "warnings": ["Nothing tests how far the two crystals would react in time, or whether this interface could be grown. Other faces, endings or oxygen contents can give very different values."], "caution": "Some of these results are doubtful; see the notes after them.", "substrate": {"formula": "HfMo2", "space_group": "Fd-3m", "lattice_lengths_A": [7.535, 7.535, 7.535], "face": "(110)", "cells_in_the_ending": 1, "outer_planes_before_relaxing": "Hf₂Mo₂, Mo₂ at 1.3 Å, Hf₂Mo₂ at 2.7 Å", "on_the_relaxed_bare_face": "each element's outermost atom lies at a depth of 0.0 Å for Mo and 0.1 Å for Hf", "bare_work_function_eV": 4.1}, "film": {"formula": "LiGa", "space_group": "Fd-3m", "lattice_lengths_A": [6.139, 6.139, 6.139], "face": "(110)", "cells_in_the_ending": 1, "outer_planes_before_relaxing": "Li₂Ga₂, Li₂Ga₂ at 2.2 Å", "on_the_relaxed_bare_face": "each element's outermost atom lies at a depth of 0.0 Å for Li and 0.4 Å for Ga", "note": "The lattice lengths are the unstrained crystal's, and the bare levels the strained film's.", "bare_work_function_eV": 4.1}, "fit": "3 cells of LiGa(110) on 2 of HfMo₂(110), with [1-1-2] along [001], in 80.3 Å² and 132 atoms; the film is strained by +0.2% and +0.2% in the plane and +0.1% along its normal", "values": {"work_of_separation_J_per_m2": 3.14, "shortest_distance_across_A": 2.63, "contact_potential_eV": -0.0}, "standard_errors": {}, "definitions": {"work_of_separation_J_per_m2": "The energy to part the interface into two relaxed slabs, with the film still strained.", "shortest_distance_across_A": "The shortest distance between an atom of the substrate and one of the film.", "contact_potential_eV": "The film's work function less the substrate's, on the bare faces that join."}, "search": ["the learned potential PET-MAD, with D3's dispersion, relaxed 30 placings of 3 pairs of endings, and has a work of separation of 3.12 J/m² for this one", "HfMo₂ ends, before relaxing and in one cell of its face, in Hf₂Mo₂, Mo₂ at 1.3 Å, Hf₂Mo₂ at 2.7 Å", "LiGa ends, before relaxing and in one cell of its face, in Li₂Ga₂, Li₂Ga₂ at 2.2 Å"], "other_endings": ["in the same DFT with HfMo₂ ending in Mo, Hf₂Mo₂ at 1.3 Å, Mo₂ at 2.7 Å (the cut goes through a plane of Mo₂, and leaves it partly filled, with Mo), which ranks 0.14 J/m² behind: contact potential −0.02 eV and work of separation 3.03 J/m², with a bare work function of 4.13 eV for HfMo₂ and Ga–Mo nearest across (its joined cell's furthest atom, of Li, moved 2.35 Å; less sure, for a rearranged joined cell)", "in the same DFT with HfMo₂ ending in Mo₂, Hf₂Mo₂ at 1.3 Å, Mo₂ at 2.7 Å, which ranks 0.34 J/m² behind: contact potential +0.28 eV and work of separation 2.83 J/m², with a bare work function of 3.83 eV for HfMo₂ and Ga–Mo nearest across (its joined cell's furthest atom, of Ga, moved 1.62 Å; less sure, for a rearranged joined cell)"], "bonding": "shortest distance across 2.63 Å (Ga–Mo, the film's atom first); contacts within 1.17 times their covalent radii and 0.7 Å of both atoms' shortest: Ga–Mo 12.5 per nm² at 2.63–2.90 Å, Li–Mo 12.5 per nm² at 2.67–3.03 Å, Ga–Hf 14.9 per nm² at 2.84–3.11 Å, Li–Hf 11.2 per nm² at 3.08–3.29 Å", "structure": {"cell_A": [[0.0, 7.535, 0.0], [-10.656, 0.0, 0.0], [0.0, 0.0, 38.4]], "symbols": "Mo Mo Hf Hf Mo Mo Mo Mo Hf Hf Mo Mo Mo Mo Hf Hf Mo Mo Mo Mo Hf Hf Mo Mo Mo Mo Hf Hf Mo Mo Mo Mo Hf Hf Mo Mo Mo Mo Hf Hf Mo Mo Mo Mo Hf Hf Mo Mo Mo Mo Hf Hf Mo Mo Mo Mo Hf Hf Mo Mo Li Li Ga Ga Li Li Ga Ga Li Li Ga Ga Li Li Ga Ga Li Li Ga Ga Li Li Ga Ga Li Li Ga Ga Li Li Ga Ga Li Li Ga Ga Li Li Ga Ga Li Li Ga Ga Li Li Ga Ga Li Li Ga Ga Li Li Ga Ga Li Li Ga Ga Li Li Ga Ga Li Li Ga Ga Li Li Ga Ga", "substrate_atoms": 60, "positions_from_the_learned_potential_A": [[-2.65, 2.86, 6.6], [-5.32, 6.56, 6.6], [-2.66, 5.65, 7.77], [-5.32, 3.78, 7.77], [-3.99, 0.94, 7.69], [-1.33, 0.94, 7.7], [-5.32, 6.57, 9.05], [-2.66, 2.85, 9.05], [-5.33, 1.89, 10.37], [-2.66, 0.0, 10.36], [-1.33, 4.71, 10.38], [-3.99, 4.71, 10.39], [-2.66, 2.83, 11.69], [-5.33, 6.59, 11.69], [-2.66, 5.65, 13.02], [-5.33, 3.77, 13.02], [-4.0, 0.94, 13.02], [-1.33, 0.94, 13.02], [-5.34, 6.58, 14.32], [-2.66, 2.84, 14.3], [-5.33, 1.9, 15.61], [-2.65, 0.0, 15.61], [-1.33, 4.71, 15.67], [-4.02, 4.73, 15.69], [-2.66, 2.86, 16.95], [-5.34, 6.58, 17.01], [-2.66, 5.69, 18.23], [-5.32, 3.74, 18.29], [-3.97, 0.95, 18.16], [-1.33, 0.92, 18.35], [-7.98, 2.86, 6.6], [-10.65, 6.56, 6.6], [-7.99, 5.65, 7.77], [-10.65, 3.78, 7.77], [-9.32, 0.94, 7.69], [-6.66, 0.94, 7.7], [-10.65, 6.57, 9.05], [-7.99, 2.85, 9.05], [-10.66, 1.89, 10.37], [-7.99, 0.0, 10.36], [-6.66, 4.71, 10.38], [-9.32, 4.71, 10.39], [-7.99, 2.83, 11.69], [0.0, 6.59, 11.69], [-7.99, 5.65, 13.02], [0.0, 3.77, 13.02], [-9.32, 0.94, 13.02], [-6.66, 0.94, 13.02], [-10.65, 6.57, 14.34], [-8.0, 2.83, 14.34], [-10.65, 1.87, 15.66], [-8.01, 7.53, 15.66], [-6.67, 4.7, 15.74], [-9.31, 4.68, 15.73], [-8.02, 2.78, 17.08], [-10.64, 6.6, 17.01], [-8.0, 5.63, 18.31], [-0.03, 3.75, 18.23], [-9.35, 0.93, 18.48], [-6.65, 0.9, 18.22], [-2.25, 3.39, 31.78], [-5.05, 3.18, 31.8], [-6.71, 0.84, 31.54], [-4.14, 0.71, 31.54], [-5.85, 2.05, 29.36], [-5.0, 7.03, 29.36], [-3.19, 2.04, 29.42], [-4.11, 4.52, 29.42], [-2.32, 3.28, 27.21], [-4.98, 3.29, 27.21], [-6.76, 0.76, 27.2], [-4.09, 0.78, 27.2], [-5.9, 2.03, 25.03], [-4.97, 7.04, 25.07], [-3.22, 2.03, 25.02], [-4.08, 4.54, 25.05], [-2.57, 2.95, 22.41], [-5.13, 3.37, 22.9], [-6.79, 0.88, 22.82], [-4.1, 0.76, 22.92], [-5.16, 1.81, 20.67], [-5.27, 6.61, 19.74], [-2.7, 2.91, 19.56], [-4.04, 4.7, 20.8], [-5.8, 5.9, 31.78], [-8.61, 5.7, 31.8], [-10.26, 3.35, 31.54], [-7.69, 3.22, 31.54], [-9.4, 4.57, 29.36], [-8.55, 2.01, 29.36], [-6.75, 4.56, 29.42], [-7.66, 7.03, 29.42], [-5.87, 5.79, 27.21], [-8.53, 5.8, 27.21], [-10.32, 3.28, 27.2], [-7.64, 3.29, 27.2], [-9.41, 4.55, 24.97], [-8.61, 1.95, 24.83], [-6.75, 4.58, 24.99], [-7.6, 7.1, 25.07], [-5.64, 6.04, 22.73], [-8.27, 5.97, 22.88], [-10.4, 3.2, 22.89], [-7.71, 3.35, 22.81], [-9.39, 4.66, 21.0], [-8.01, 2.63, 20.01], [-6.7, 4.67, 20.75], [-7.61, 7.38, 20.54], [-9.35, 0.87, 31.78], [-1.5, 0.67, 31.8], [-3.16, 5.86, 31.54], [-0.58, 5.73, 31.54], [-2.3, 7.08, 29.36], [-1.44, 4.52, 29.36], [-10.3, 7.07, 29.42], [-0.56, 2.01, 29.42], [-9.43, 0.77, 27.21], [-1.43, 0.78, 27.21], [-3.21, 5.79, 27.2], [-0.54, 5.8, 27.2], [-2.29, 7.04, 25.07], [-1.48, 4.45, 24.89], [-10.25, 7.08, 24.99], [-0.56, 2.01, 25.09], [-9.5, 0.66, 22.1], [-1.36, 0.74, 22.96], [-3.07, 5.82, 22.9], [-0.41, 5.83, 22.89], [-2.67, 0.13, 20.7], [-1.4, 4.71, 20.94], [-0.03, 6.45, 19.65], [-0.31, 2.15, 20.55]], "relaxed_positions_A": [[-2.65, 2.86, 6.6], [-5.32, 6.56, 6.6], [-2.66, 5.65, 7.77], [-5.32, 3.78, 7.77], [-3.99, 0.94, 7.69], [-1.33, 0.94, 7.7], [-5.32, 6.57, 9.05], [-2.66, 2.85, 9.05], [-5.33, 1.89, 10.37], [-2.66, 0.0, 10.36], [-1.33, 4.71, 10.38], [-3.99, 4.71, 10.39], [-2.66, 2.83, 11.69], [-5.33, 6.59, 11.69], [-2.66, 5.65, 13.02], [-5.33, 3.77, 13.02], [-4.0, 0.94, 13.02], [-1.33, 0.94, 13.02], [-5.33, 6.59, 14.33], [-2.66, 2.84, 14.32], [-5.34, 1.9, 15.66], [-2.66, 0.01, 15.67], [-1.34, 4.71, 15.67], [-4.02, 4.73, 15.68], [-2.66, 2.85, 16.99], [-5.35, 6.59, 17.03], [-2.66, 5.68, 18.25], [-5.3, 3.77, 18.28], [-3.97, 0.97, 18.18], [-1.35, 0.91, 18.39], [-7.98, 2.86, 6.6], [-10.65, 6.56, 6.6], [-7.99, 5.65, 7.77], [-10.65, 3.78, 7.77], [-9.32, 0.94, 7.69], [-6.66, 0.94, 7.7], [-10.65, 6.57, 9.05], [-7.99, 2.85, 9.05], [-10.66, 1.89, 10.37], [-7.99, 0.0, 10.36], [-6.66, 4.71, 10.38], [-9.32, 4.71, 10.39], [-7.99, 2.83, 11.69], [0.0, 6.59, 11.69], [-7.99, 5.65, 13.02], [0.0, 3.77, 13.02], [-9.32, 0.94, 13.02], [-6.66, 0.94, 13.02], [-10.66, 6.59, 14.35], [-8.0, 2.82, 14.36], [-10.66, 1.87, 15.71], [-8.0, 7.53, 15.7], [-6.67, 4.7, 15.73], [-9.31, 4.69, 15.72], [-8.01, 2.79, 17.1], [-10.64, 6.6, 17.04], [-8.01, 5.64, 18.31], [-0.06, 3.77, 18.23], [-9.32, 0.94, 18.46], [-6.63, 0.94, 18.24], [-2.25, 3.37, 31.83], [-5.06, 3.17, 31.85], [-6.71, 0.82, 31.59], [-4.14, 0.7, 31.59], [-5.85, 2.04, 29.41], [-5.0, 7.02, 29.41], [-3.2, 2.03, 29.47], [-4.11, 4.51, 29.47], [-2.33, 3.27, 27.26], [-4.98, 3.28, 27.26], [-6.77, 0.75, 27.25], [-4.09, 0.76, 27.25], [-5.89, 2.02, 25.08], [-4.98, 7.03, 25.09], [-3.22, 2.02, 25.04], [-4.08, 4.54, 25.09], [-2.55, 2.98, 22.47], [-5.12, 3.37, 22.92], [-6.79, 0.88, 22.85], [-4.1, 0.78, 22.95], [-5.15, 1.85, 20.7], [-5.24, 6.62, 19.79], [-2.7, 2.92, 19.62], [-4.03, 4.71, 20.81], [-5.8, 5.89, 31.83], [-8.61, 5.68, 31.85], [-10.27, 3.34, 31.59], [-7.69, 3.21, 31.59], [-9.41, 4.55, 29.41], [-8.55, 1.99, 29.41], [-6.75, 4.54, 29.47], [-7.66, 7.02, 29.47], [-5.88, 5.78, 27.26], [-8.53, 5.79, 27.26], [-10.32, 3.26, 27.25], [-7.65, 3.28, 27.25], [-9.41, 4.54, 25.01], [-8.6, 1.97, 24.9], [-6.75, 4.58, 25.0], [-7.61, 7.09, 25.1], [-5.64, 6.06, 22.71], [-8.28, 5.96, 22.87], [-10.39, 3.19, 22.9], [-7.71, 3.33, 22.83], [-9.37, 4.64, 20.99], [-8.02, 2.63, 20.07], [-6.68, 4.65, 20.71], [-7.61, 7.4, 20.53], [-9.35, 0.86, 31.83], [-1.51, 0.66, 31.85], [-3.16, 5.85, 31.59], [-0.59, 5.72, 31.59], [-2.3, 7.06, 29.41], [-1.45, 4.5, 29.41], [-10.3, 7.05, 29.47], [-0.56, 2.0, 29.47], [-9.43, 0.75, 27.26], [-1.43, 0.76, 27.26], [-3.21, 5.78, 27.25], [-0.54, 5.79, 27.25], [-2.29, 7.03, 25.11], [-1.47, 4.45, 24.93], [-10.25, 7.08, 25.02], [-0.57, 2.01, 25.12], [-9.47, 0.69, 22.19], [-1.38, 0.74, 22.98], [-3.06, 5.82, 22.92], [-0.39, 5.85, 22.91], [-2.64, 0.03, 20.75], [-1.4, 4.71, 20.98], [-0.03, 6.43, 19.68], [-0.25, 2.15, 20.55]], "largest_force_eV_per_A": 0.077}, "notes_on_the_results": {"warnings": ["The joined cell has rearranged, moving an atom of Ga in LiGa by 1.5 Å, and another search could end elsewhere."]}, "run_times": ["structure search with the learned potential PET-MAD and D3 (132 atoms): 245 s on 16 vCPUs (AMD EPYC).", "r²SCAN+rVV10 relaxation of a slab in our DFT code, 7 runs (60 to 132 atoms): 64 to 671 s each on 16 vCPUs (Intel Xeon).", "r²SCAN+rVV10 single point of a slab in our DFT code, 7 runs (60 to 132 atoms): 92 to 601 s each on 16 vCPUs (Intel Xeon)."]}